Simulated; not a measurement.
{"formula": "La2Ni3PtAs4", "space_group": "P-4m2", "property": "Bader charges", "method": {"name": "r²SCAN, with Bader's analysis of the density", "program": "our DFT code", "known_error": "In our tests on over 100 crystals, our DFT code's and VASP's mean charges of an element differed by 0.01 e in the median, and by about 0.3 e at most, in perchlorates, where our DFT code's match a calculation with all the electrons."}, "notes": ["Sites are numbered by element in the order of the structure's list, and are given only where an element's atoms differ by 0.05 e or more.", "A Bader charge is not an oxidation state: in a salt it's usually smaller, and in an alloy it also counts how the atoms share the space.", "Our own script averages the atoms' charges, and gives any maximum of the density on a bond between two like atoms of a non-metal or metalloid to those atoms.", "Electrons between the atoms, as in an electride, count as an atom's unless the density has a maximum there.", "The values leave out spin–orbit coupling."], "structure": {"cell": {"a": 4.315, "c": 9.509}, "sites": [["La", "2g", 0, 0.5, 0.253], ["Ni", "1a", 0, 0, 0], ["Ni", "2g", 0, 0.5, 0.6104], ["Pt", "1b", 0.5, 0.5, 0], ["As", "1c", 0.5, 0.5, 0.5], ["As", "1d", 0, 0, 0.5], ["As", "2g", 0, 0.5, 0.8623]], "relaxed_in": "r²SCAN", "starting_structure": "a calculated one from the Alexandria database"}, "values": {"mean_charges_e": {"La": 1.59, "Ni": -0.09, "Pt": -0.79, "As": -0.53}, "charges_of_unlike_sites_e": {"Ni1": 0.0, "Ni2": -0.14}, "mean_basin_volumes_Å3": {"La": 20.4, "Ni": 13.2, "Pt": 20.6, "As": 19.0}}, "ground_state": {"method": "r²SCAN", "program": "our DFT code", "energy_above_hull_meV_per_atom": 38, "magnetic_order": "none"}, "run_times": {"this_property": ["Our DFT code, r²SCAN single point with Bader charges (10 atoms, 486 k-points): 54 s on 4 vCPUs (AMD EPYC)."]}}